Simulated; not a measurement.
{"formula": "Cu2InGaS4", "space_group": "I-4", "property": "phonon spectrum", "method": {"name": "harmonic phonons by finite displacements in r²SCAN", "program": "The DFT code for the forces and phonopy 4.13 for the interpolation, with our own scripts for the force constants and sums", "known_error": "In our tests of r²SCAN on insulators without moments, the highest optical frequency at Γ, without any longitudinal shift, was typically 1.3% from the measured one (91 crystals) and the entropy at 298 K 1.2% (62), with nine in ten within about 6 and 4%, but one soft polar mode was 30% too low."}, "notes": ["The force constants are from frozen waves at 4 distinct wavevectors, on a superlattice that is at least 10 Å across.", "The LO–TO splitting is from Born charges and ε∞ found by perturbation theory with r²SCAN.", "The optical frequencies at Γ are without the shift of the longitudinal modes.", "The sums over the modes are given whether or not the crystal survives to each temperature, and leave out anharmonicity and thermal expansion.", "An instability between the calculated wavevectors could be missed, as could a weak one to a uniform strain.", "The Debye temperature is that of a Debye spectrum with the same mean frequency, and can lie far from the usual one, which rests on the sound waves.", "The dispersion's lines are in the reciprocal axes of the conventional cell, and run from Γ up to the wave that doubles the primitive cell. A point with * is interpolated, which is least sure for the lowest branches, and can make a real mode imaginary. At ζ = 0 the longitudinal modes have their shift for that direction.", "Wavevectors q are in the reciprocal axes of the conventional cell.", "The remaining notes are on the crystal's structure and ground state.", "r²SCAN puts Cu's and Ag's filled d levels too high, so such a compound's gap is typically 0.6 to 1.1 eV too narrow, and can close."], "structure": {"cell": {"a": 5.416, "c": 10.839}, "sites": [["Cu", "2a", 0, 0, 0], ["Cu", "2c", 0, 0.5, 0.25], ["In", "2b", 0, 0, 0.5], ["Ga", "2d", 0, 0.5, 0.75], ["S", "8g", 0.2342, 0.2363, 0.8685]], "relaxed_in": "r²SCAN", "starting_structure": "a calculated one from the Open Quantum Materials Database"}, "values": {"has_imaginary_modes": false, "highest_frequency_cm-1": 365, "optical_frequencies_at_gamma_cm-1": [76, 76, 88, 100, 101, 101, 152, 152, 176, 242, 254, 254, 286, 299, 305, 305, 335, 335, 335, 337, 341], "highest_longitudinal_frequency_at_gamma_cm-1": 365, "frequencies_at_zone_boundary_cm-1": {"q = (1/2, 1/2, 0)": [60, 60, 62, 67, 68, 73, 93, 98, 133, 148, 161, 164, 250, 252, 261, 270, 295, 312, 317, 330, 337, 338, 342, 343], "q = (0, 0, 1)": [63, 63, 71, 71, 81, 83, 83, 88, 122, 141, 161, 161, 255, 255, 259, 278, 310, 310, 316, 327, 332, 332, 345, 354], "q = (1/2, 0, 1/2)": [64, 66, 74, 77, 80, 89, 101, 104, 125, 143, 154, 162, 245, 264, 266, 270, 292, 306, 319, 323, 339, 342, 348, 353]}, "dispersion_cm-1": {"(ζ, 0, 0)": {"ζ = 0": [0, 0, 0, 76, 76, 88, 100, 101, 101, 152, 152, 176, 242, 254, 263, 286, 299, 305, 319, 335, 335, 337, 341, 351], "ζ = 1/4*": [41, 45, 68, 76, 78, 85, 97, 100, 104, 151, 152, 172, 244, 258, 262, 281, 295, 305, 322, 329, 335, 341, 343, 352], "ζ = 1/2*": [64, 67, 70, 72, 85, 93, 99, 103, 121, 147, 152, 163, 245, 264, 265, 273, 289, 307, 319, 325, 337, 342, 348, 353], "ζ = 3/4*": [65, 69, 72, 76, 78, 86, 92, 93, 126, 145, 156, 160, 248, 259, 268, 274, 296, 311, 315, 329, 333, 341, 344, 353], "ζ = 1": [63, 63, 71, 71, 81, 83, 83, 88, 122, 141, 161, 161, 255, 255, 259, 278, 310, 310, 316, 327, 332, 332, 345, 354]}, "(ζ, ζ, 0)": {"ζ = 0": [0, 0, 0, 76, 76, 88, 100, 101, 101, 152, 152, 176, 242, 254, 263, 286, 299, 305, 319, 335, 335, 337, 341, 351], "ζ = 1/8*": [26, 33, 52, 76, 78, 86, 98, 99, 104, 150, 153, 174, 243, 255, 263, 283, 297, 305, 321, 331, 335, 338, 343, 354], "ζ = 1/4*": [46, 61, 72, 74, 81, 90, 92, 99, 107, 146, 157, 169, 246, 257, 262, 277, 294, 304, 323, 329, 332, 340, 344, 353], "ζ = 3/8*": [58, 65, 66, 73, 75, 79, 92, 99, 124, 146, 160, 166, 248, 255, 261, 272, 295, 306, 323, 326, 335, 340, 342, 348], "ζ = 1/2": [60, 60, 62, 67, 68, 73, 93, 98, 133, 148, 161, 164, 250, 252, 261, 270, 295, 312, 317, 330, 337, 338, 342, 343]}, "(0, 0, ζ)": {"ζ = 0": [0, 0, 0, 76, 76, 89, 100, 101, 101, 152, 152, 176, 254, 254, 261, 286, 299, 305, 305, 335, 335, 335, 339, 365], "ζ = 1/4*": [21, 21, 38, 76, 76, 88, 99, 99, 99, 153, 153, 173, 254, 254, 259, 285, 302, 306, 306, 332, 335, 335, 342, 364], "ζ = 1/2*": [40, 40, 72, 75, 75, 85, 93, 93, 97, 156, 156, 165, 255, 255, 258, 283, 307, 307, 308, 329, 334, 334, 344, 360], "ζ = 3/4*": [55, 55, 73, 73, 82, 87, 87, 88, 107, 152, 159, 159, 255, 255, 258, 280, 309, 309, 314, 327, 333, 333, 345, 356], "ζ = 1": [63, 63, 71, 71, 81, 83, 83, 88, 122, 141, 161, 161, 255, 255, 259, 278, 310, 310, 316, 327, 332, 332, 345, 354]}}, "density_of_states": {"bin_width_cm-1": 20, "percent_of_modes": [0, 1, 3, 16, 12, 3, 2, 9, 4, 0, 0, 0, 7, 9, 4, 7, 11, 11, 0]}, "mean_frequency_cm-1": 203, "mean_frequency_by_element_cm-1": {"Cu": 112, "In": 125, "Ga": 178, "S": 274}, "debye_temperature_of_the_mean_frequency_K": 389, "widest_gap_cm-1": 66, "branch_groups": [{"branches": 9, "range_cm-1": [0, 134], "kinetic_energy_percent": {"Cu": 49, "In": 24, "S": 15, "Ga": 12}}, {"branches": 3, "range_cm-1": [141, 176], "kinetic_energy_percent": {"Ga": 37, "Cu": 36, "S": 14, "In": 13}}, {"branches": 12, "range_cm-1": [242, 365], "kinetic_energy_percent": {"S": 85}}], "zero_point_energy_meV_per_atom": 37.7, "vibrational_free_energy_meV_per_atom": {"50 K": 37, "100 K": 33, "200 K": 16, "298 K": -12, "600 K": -138, "1000 K": -365}, "vibrational_entropy_J_per_K_mol_atoms": {"50 K": 3.8, "100 K": 10.8, "200 K": 22.7, "298 K": 31.3, "600 K": 47.8, "1000 K": 60.4}, "isochoric_heat_capacity_J_per_K_mol_atoms": {"50 K": 6.9, "100 K": 13.5, "200 K": 20.3, "298 K": 22.6, "600 K": 24.3, "1000 K": 24.7}, "isochoric_specific_heat_at_298_K_J_per_g_K": 0.412, "mean_on_site_force_constant_N_per_m": {"Cu": 59, "In": 159, "Ga": 171, "S": 154}, "rms_displacement_along_one_axis_at_298_K_Å": {"Cu": 0.124, "In": 0.099, "Ga": 0.093, "S": 0.093}, "rms_displacement_along_one_axis_at_0_K_Å": {"Cu": 0.053, "In": 0.041, "Ga": 0.043, "S": 0.05}, "rms_displacement_by_axis_at_298_K_Å": {"Cu": {"c": 0.122, "perpendicular to c": 0.125}, "In": {"c": 0.098, "perpendicular to c": 0.1}, "Ga": {"c": 0.092, "perpendicular to c": 0.094}, "S": {"c": 0.094, "perpendicular to c": 0.093}}}, "ground_state": {"method": "r²SCAN", "program": "dft", "energy_above_hull_meV_per_atom": 4, "magnetic_order": "none"}, "notes_on_the_results": {"notes": ["The zone's boundary is listed only where a wave doubles the cell. The softest mode there has 36% of its kinetic energy on Cu, 36% on In and 19% on S."]}, "run_times": {"this_property": ["r²SCAN single point (8 atoms, 8×8×8 k-mesh): 27 s on 4 vCPUs (AMD EPYC).", "r²SCAN single point, 58 runs: from 13 s (8 atoms, 8×8×8 k-mesh) to 47 s (16 atoms, 256 k-points) on 16 vCPUs (AMD EPYC), summing to 28 min.", "r²SCAN DFPT permittivity and Born charges with their ground state (8 atoms, 245 k-points, further k-points of its own for the field's response): 41 s on 16 vCPUs (AMD EPYC).", "phonopy, phonon spectrum and thermal properties from given force constants (8 atoms): 3 s on 4 vCPUs (AMD EPYC).", "phonopy, phonon density of states from given force constants (8 atoms): 2 s on 4 vCPUs (AMD EPYC).", "phonopy, phonon dispersion from given force constants (8 atoms): 2 s on 4 vCPUs (AMD EPYC).", "Together these used 7.6 vCPU-hours."]}}